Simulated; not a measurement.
{"formula": "Sc6CSb2", "space_group": "Fm-3m", "property": "magnetic ordering temperature, exchange couplings and magnons", "method": {"name": "r²SCAN linear response, with a classical Monte Carlo", "program": "The DFT code and UppASD 6.0.2"}, "notes": ["The spins are turned slightly, with all the electrons free to relax, and the energy is mapped on E = −Σ J e·e over pairs of unit vectors, so a positive J favours parallel spins.", "The Curie–Weiss temperature is much rougher than an ordering temperature, and can have the wrong sign where couplings compete.", "A coupling's neighbours are the number of such pairs that an atom of its first site has, on average.", "The values leave out spin–orbit coupling."], "caution": "Some of these results are doubtful; see the notes after them.", "structure": {"cell": {"a": 9.017}, "sites": [["Sc", "24e", 0.2496, 0, 0], ["C", "4a", 0, 0, 0], ["Sb", "8c", 0.25, 0.25, 0.25]], "relaxed_in": "r²SCAN", "starting_structure": "a calculated one from the Alexandria database"}, "values": {"curie_temperature_K": 258, "mean_field_temperature_K": 460, "curie_weiss_temperature_K": 460, "model_keeps_the_order": true, "magnon_bandwidth_meV": 572, "mean_spins_with_what_they_induce_μB": {"Sc": 0.68}, "chief_couplings": [{"pair": "Sc–Sc", "distance_Å": 3.19, "neighbours": 4, "J_meV": 21.9}, {"pair": "Sc–Sc", "distance_Å": 3.19, "neighbours": 4, "J_meV": 10.7}, {"pair": "Sc–Sc", "distance_Å": 4.51, "neighbours": 1, "J_meV": 3.9}, {"pair": "Sc–Sc", "distance_Å": 4.51, "neighbours": 5, "J_meV": -2.3}, {"pair": "Sc–Sc", "distance_Å": 5.52, "neighbours": 16, "J_meV": 1.4}, {"pair": "Sc–Sc", "distance_Å": 7.13, "neighbours": 8, "J_meV": -1.3}, {"pair": "Sc–Sc", "distance_Å": 7.13, "neighbours": 8, "J_meV": -0.3}, {"pair": "Sc–Sc", "distance_Å": 7.81, "neighbours": 8, "J_meV": -0.7}, {"pair": "Sc–Sc", "distance_Å": 8.43, "neighbours": 16, "J_meV": -0.38}, {"pair": "Sc–Sc", "distance_Å": 8.43, "neighbours": 16, "J_meV": -0.25}]}, "ground_state": {"method": "r²SCAN", "program": "dft", "energy_above_hull_meV_per_atom": 76, "magnetic_order": "ferromagnetic", "kind_of_order_is_decided_in_this_method": false}, "notes_on_the_results": {"notes": ["In this calculation it is a metal. The moment on Sb (0.12 μB) counts as induced, and not as a spin. Induced moments are by Hirshfeld's partitioning.", "All of one atom's couplings add up to: Sc +119 meV. The model fades them out between 12 and 24 Å, and each sum is of the faded ones, though the chief couplings are given whole.", "In the model this order is stable against every small turn, so no spiral, canting or other order lies lower.", "Moments this small change their size as they turn, which the model leaves out, so the temperatures may be wrong by a factor of two or more. Couplings that oppose this order cancel 34% of those that favour it. The Monte Carlo's figure is sensitive to errors in that share.", "The magnons are from linear spin-wave theory without anisotropy, and the stiffness D of ħω = Dq² is 184 meV Å². That is an exchange stiffness A of 1.6 pJ/m. But the long waves depend too much on distant couplings for that to be given as a value. The higher magnons would be broadened by the electrons' spin flips. The model holds these small moments at a fixed size, so its magnons may be far off.", "The response is on a k-mesh of 512 points, with a smearing of 0.1 eV.", "A metal's distant couplings converge slowly. In our test on 142 metals of up to 16 atoms, by the force theorem, a k-mesh 1.5 times as fine, with the couplings faded out by 36 Å, changed the mean-field temperature by a median 1%. It changed those stiffnesses and magnon speeds that we would give as values by a median 3%, and one in ten by over 14%, and it reversed the order's stability against small turns in 9 of the metals.", "The remaining notes are on the crystal's structure and ground state.", "The magnetic order is undecided, since the lowest states are too close to rank with confidence. DFT often gives a metal weak moments that the real one lacks, so this one's may not be real."]}, "run_times": {"this_property": ["r²SCAN single point (9 atoms, 5×5×5 k-mesh, spin-polarised, light settings): 6 s on 4 vCPUs (AMD EPYC).", "r²SCAN single point with exchange couplings (9 atoms, 8×8×8 k-mesh, spin-polarised): 3.6 min on 8 vCPUs (Intel Xeon).", "UppASD, classical Heisenberg Monte Carlo temperature scan with the model's ground state and spin waves (6 spins and 5,598 couplings per cell, supercells of some thousands of spins): 6.6 min on 4 vCPUs (AMD EPYC).", "Together these used 56 vCPU-minutes."]}}